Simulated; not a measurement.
{"formula": "ReO3F", "space_group": "P2/c", "property": "electronic permittivity and Born charges", "method": {"name": "HSE06 perturbation theory, with the ions held, on the structure from r²SCAN+rVV10", "program": "dft", "known_error": "In our tests of HSE06 on 19 crystals without moments, the electronic permittivity was typically 2% from the measured one, and at worst 35% too low."}, "notes": ["The indices and the reflectance, at normal incidence, hold well below the gap and above the vibrations, and the polarisability is by Clausius and Mossotti's relation. A single permittivity is a mean over directions, and the single index and the reflectance follow from the mean electronic permittivity. The principal indices are listed lowest first, and the birefringence is their spread.", "Tensors have x along a and y in the plane of a and b, and a Born tensor is that of the atom at its site's listed position, with a row for each direction of the field. An element's sites are numbered in the structure's order.", "The structure's stability wasn't tested in HSE06.", "The values leave out spin–orbit coupling.", "The remaining notes are on the crystal's structure and ground state.", "The gap in r²SCAN+rVV10 is typically 20 to 30% too narrow, by our tests."], "values": {"electronic_permittivity": 3.23, "refractive_index": 1.8, "principal_refractive_indices": [1.74, 1.753, 1.892], "birefringence": 0.151, "reflectance_below_the_gap": 0.081, "electronic_polarisability_Å3_per_formula_unit": 6.87, "electronic_permittivity_tensor": [[3.58, 0, 0.01], [0, 3.03, 0], [0.01, 0, 3.07]], "born_charges_e": [{"site": "Re1", "mean": 4.81, "tensor": [[6.03, 0, 2.06], [0, 4.08, 0], [0.46, 0, 4.31]]}, {"site": "Re2", "mean": 4.8, "tensor": [[6.05, 1.67, -0.99], [0.47, 4.17, -0.32], [-0.21, -0.09, 4.18]]}, {"site": "O1", "mean": -1.81, "tensor": [[-2.51, 0, 2.27], [0, -0.76, 0], [1.78, 0, -2.16]]}, {"site": "O2", "mean": -0.94, "tensor": [[-1.0, -0.46, 0.29], [-0.65, -0.93, 0.57], [0.47, 0.47, -0.9]]}, {"site": "O3", "mean": -1.81, "tensor": [[-2.54, -1.96, -1.14], [-1.47, -1.73, -0.49], [-0.89, -0.61, -1.17]]}, {"site": "O4", "mean": -0.94, "tensor": [[-1.0, 0.47, 0.22], [0.67, -1.38, -0.16], [0.33, -0.39, -0.45]]}, {"site": "O5", "mean": -0.95, "tensor": [[-1.01, 0.03, -0.52], [-0.03, -0.46, 0.2], [-0.81, 0.28, -1.4]]}, {"site": "F1", "mean": -1.09, "tensor": [[-1.48, 0, 0.75], [0, -0.95, 0], [0.47, 0, -0.84]]}, {"site": "F2", "mean": -1.09, "tensor": [[-1.5, -0.68, -0.4], [-0.4, -0.86, 0.11], [-0.23, 0.07, -0.92]]}]}, "structure": {"cell": {"a": 6.741, "b": 5.906, "c": 10.182, "beta": 90.05}, "sites": [["Re", "2e", 0, 0.0553, 0.25], ["Re", "4g", 0.3344, 0.2834, 0.8644], ["O", "2f", 0.5, 0.5507, 0.25], ["O", "4g", 0.1494, 0.2298, 0.1652], ["O", "4g", 0.1655, 0.032, 0.8908], ["O", "4g", 0.1881, 0.4993, 0.9107], ["O", "4g", 0.485, 0.2412, 0.9937], ["F", "2f", 0.5, 0.9553, 0.25], ["F", "4g", 0.1669, 0.234, 0.6877]], "relaxed_in": "r²SCAN+rVV10", "starting_structure": "a calculated one from the Materials Project"}, "ground_state": {"method": "r²SCAN+rVV10", "program": "dft", "energy_above_hull_meV_per_atom": 0, "magnetic_order": "none"}, "run_times": {"this_property": ["HSE06 single point (30 atoms, 8 k-points): 24 s on 16 vCPUs (Intel Xeon).", "HSE06 DFPT permittivity and Born charges with their ground state (30 atoms, 8 k-points, further k-points of its own for the field's response): 4.6 min on 16 vCPUs (Intel Xeon).", "Together these used 79 vCPU-minutes."]}}